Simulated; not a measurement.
{"formula": "La2CoMnO6", "space_group": "P2_1/c", "property": "band gap", "method": {"name": "HSE06, without phonons or spin–orbit coupling", "program": "dft", "known_error": "In our tests on 44 magnetic insulators of 3d metals, HSE06 missed the measured gap, mostly an edge of absorption, by 0.7 eV on average, and was usually too wide."}, "notes": ["The least direct gap is taken within one spin.", "Coordinates of k are in the reciprocal axes of the conventional cell.", "The remaining notes are on the crystal's structure and ground state.", "r²SCAN+U can choose the wrong magnetic order, or give one to a crystal that really has none."], "structure": {"cell": {"a": 5.521, "b": 5.518, "c": 9.559, "beta": 125.54}, "sites": [["La", "4e", 0.2443, 0.0294, 0.7502], ["Co", "2a", 0, 0, 0], ["Mn", "2d", 0.5, 0, 0.5], ["O", "4e", 0.1948, 0.2133, 0.4629], ["O", "4e", 0.2508, 0.7299, 0.4617], ["O", "4e", 0.3298, 0.0107, 0.2595]], "relaxed_in": "r²SCAN+U (U = 2.3 eV on Co and 1.7 eV on Mn)", "starting_structure": "a calculated one from the Materials Project"}, "values": {"band_gap_eV": 2.45, "gap_type": "indirect", "valence_top_at": "zone-boundary point k = (0.5, 0, −1)", "conduction_bottom_at": "Γ", "least_direct_gap_eV": 3.04, "least_direct_gap_at": "zone-boundary point k = (0.5, 0, −1)", "sizes_of_the_largest_moments_within_atomic_spheres_μB": {"Mn": 2.75, "Co": 2.56}}, "ground_state": {"method": "r²SCAN+U", "program": "dft", "energy_above_hull_meV_per_atom": 0, "band_gap_eV": 1.58, "magnetic_order": "ferromagnetic"}, "notes_on_the_results": {"notes": ["Both edges belong to the majority spin."]}, "run_times": {"this_property": ["HSE06 single point with band energies (20 atoms, 32 k-points, bands at 2 k-points, spin-polarised): 1.8 min on 16 vCPUs (AMD EPYC)."]}}